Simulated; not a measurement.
{"material": "amorphous SiO₂/largely crystalline HfO₂ with an oxide layer of 50% Ca and 50% Ga", "family": "dipole layers between amorphous silica and largely crystalline hafnia", "design": {"dopant": "Ca", "codopant": "Ga", "share": 50}, "added_cations_1e14_per_cm2": {"Ca": 3.63, "Ga": 3.63}, "method": "Learned potentials made this structure. NEP89 quenched the two films, and PET-MAD relaxed them, and then, with every mass set to 25 u, melted the middle of the stack at 5000 K, held it at 3200 K for 4.5 ps, cooled it to 1400 K in 9 ps and then to 100 K, and relaxed it. r²SCAN at 500 eV (PAW, Γ point, dipole correction) then relaxed it for up to 12 steps, towards 0.12 eV/Å. Atoms tagged 0 stayed where the potentials put them, and those tagged 2 moved as one body. The undoped stacks' and crystalline oxides' values were calculated beforehand in the DFT code, with the same PAW files. A threshold shift is the vacuum step of a blank, which is the same stack with a layer of HfO₂, less this stack's.", "check_against_measurements": "This method missed its check: for six elements, differences between mean shifts were 0.32 V off, where 0.25 was allowed and predicting no change gives 0.44. That supports a large change's direction, and not its size. The other quantities are unchecked. No measured shift was compared for Ca. No measured shift was compared for Ga.", "limits": "There is no silicon channel, gate metal or fixed charge, and the layer was put at the interface by hand. The potentials have no explicit long-range electrostatics. PET-MAD's energies favour large dipoles more than r²SCAN's do, so it probably exaggerates differences between layers. The slab's free faces can set its gap. The melt's height is fixed by an assumed volume for each oxide, which the added thickness mostly repeats.", "note": "This is one small glass. Its step scatters from glass to glass by 0.6 to 1.2 V, depending on the layer, so only the mean of many is a prediction. A state's shares are as the DFT code divides it among the atoms, and another division would give other shares.", "zero_of_the_shifts": "The blank only adds HfO₂ to HfO₂, which should shift nothing, yet its vacuum step lies 0.26 ± 0.05 V from that of the stack with no layer, for an unknown cause. So the zero of these shifts is unsure by about that much, and those from the blank were mostly more negative than the measured ones.", "threshold_shift_of_all_cells_V": {"mean": -0.454, "standard_error": 0.081, "cells": 127, "mean_from_the_stack_with_no_layer": -0.193}, "r2SCAN": {"vacuum_step_hafnia_less_silica_eV": -2.121, "slab_gap_eV": 3.875, "highest_filled_state_shares": {"O": 0.95, "Si": 0.04, "Hf": 0.0, "Ga": 0.0, "Ca": 0.01}, "lowest_empty_state_shares": {"O": 0.39, "Si": 0.0, "Hf": 0.61, "Ga": 0.0, "Ca": 0.0}, "threshold_shift_V": 0.292, "largest_force_left_eV_per_angstrom": 0.099, "dopants": {"Ca": {"effective_coordination_number": 5.37, "oxygen_bond_angstrom": 2.386, "share_of_its_oxygens_on_Si": 0.5, "share_of_its_oxygens_on_Hf": 0.5}, "Ga": {"effective_coordination_number": 4.13, "oxygen_bond_angstrom": 1.882, "share_of_its_oxygens_on_Si": 0.5, "share_of_its_oxygens_on_Hf": 0.5}}, "Si_O_Si_bridges": 41, "oxygens_on_one_Si": 14, "O_O_bonds": 0}, "structure_from_the_learned_potentials": {"cell_angstrom": [10.5, 10.5, 28.0], "elements": "O O Si O O Si O O O O Si Si O Si O O Si Si Si O Si O O O Si Si O O O O Si Si O O O O Si O O O O O Si O Si Si O Si O O O O Si O O O O O O O O Si O Si Si Si O O Si O O O O O Hf O O O O O O Hf Hf Hf Hf O Hf Hf O O O O O O O Hf O Hf O O O O O O Hf O Hf Hf O O Hf O Hf O O O O O Hf Hf Hf O O Hf O O O Hf O O O Hf Hf O O Hf O O O O Hf Hf O O O Ga O O O Ca Ga O Ca O O O Ca O Ca O Ga Ga", "tags": "100111001101111001110010100101000110100000010100001100010110011111110101211221212111122111112222212112211222112221221111111122221112212212112222111111111111111111", "positions_angstrom": [[10.384, 5.769, 10.456], [4.109, 6.675, 7.161], [1.584, 4.051, 7.684], [7.706, 7.381, 13.685], [6.889, 6.122, 11.079], [0.97, 4.652, 10.517], [2.352, 7.379, 5.408], [8.678, 5.124, 7.301], [3.975, 1.921, 9.794], [8.734, 3.305, 9.36], [1.629, 8.667, 6.128], [9.33, 2.691, 10.734], [1.7, 9.212, 18.657], [1.637, 8.878, 9.35], [6.406, 9.559, 12.179], [1.655, 8.47, 7.754], [7.398, 9.168, 8.217], [2.89, 6.72, 11.417], [6.339, 10.298, 10.746], [4.081, 2.481, 12.325], [3.836, 0.393, 5.986], [2.869, 3.189, 7.216], [9.297, 4.12, 14.208], [0.127, 3.354, 7.52], [0.392, 4.54, 14.198], [7.943, 5.652, 5.937], [7.91, 9.407, 5.117], [0.239, 9.4, 10.006], [6.96, 10.434, 7.297], [2.21, 7.653, 10.279], [5.672, 6.67, 7.581], [6.789, 10.482, 5.676], [5.194, 10.15, 5.436], [2.503, 10.22, 9.503], [2.232, 5.168, 11.549], [5.534, 3.272, 6.342], [8.01, 3.438, 13.442], [0.074, 8.82, 5.64], [6.182, 8.06, 8.276], [6.534, 6.389, 6.249], [7.602, 4.289, 5.065], [2.514, 9.981, 5.734], [3.943, 3.288, 5.987], [4.993, 9.99, 9.88], [9.007, 8.393, 5.843], [0.032, 0.009, 14.146], [3.984, 0.674, 7.591], [2.973, 6.073, 6.155], [8.116, 2.613, 6.968], [3.692, 1.853, 5.232], [0.371, 0.22, 12.567], [1.878, 4.376, 9.22], [9.042, 3.619, 7.816], [3.614, 4.779, 5.332], [7.008, 1.477, 5.032], [4.417, 6.357, 10.921], [8.846, 6.849, 5.29], [0.3, 6.118, 13.764], [9.311, 1.067, 10.741], [8.65, 8.45, 7.441], [5.913, 5.393, 8.549], [3.886, 0.445, 9.172], [9.111, 9.009, 11.871], [10.028, 10.186, 11.249], [4.957, 2.441, 10.974], [5.726, 5.463, 10.229], [8.398, 3.365, 11.885], [5.455, 3.928, 10.625], [7.038, 2.917, 5.802], [7.534, 9.747, 9.727], [1.665, 5.462, 6.906], [6.25, 1.422, 11.014], [0.644, 5.965, 22.962], [1.388, 3.696, 18.036], [3.054, 4.317, 18.793], [8.284, 7.707, 20.953], [5.564, 0.711, 21.148], [9.419, 7.193, 17.1], [8.328, 2.455, 22.908], [1.814, 6.07, 18.784], [0.639, 2.466, 22.967], [5.624, 6.188, 17.664], [2.962, 7.726, 18.854], [0.412, 5.673, 17.378], [5.373, 4.264, 15.397], [0.637, 9.468, 22.968], [7.036, 4.206, 22.535], [8.364, 7.532, 18.817], [0.813, 9.152, 14.653], [0.379, 1.249, 15.129], [5.728, 6.253, 15.566], [6.718, 8.025, 17.714], [8.284, 4.204, 20.95], [8.328, 9.452, 22.913], [5.563, 4.211, 21.145], [1.786, 7.717, 22.539], [0.314, 0.713, 21.151], [2.746, 0.482, 18.815], [3.034, 7.722, 20.952], [9.436, 2.484, 19.311], [1.447, 7.049, 16.209], [8.284, 0.703, 20.955], [5.563, 7.714, 21.147], [9.412, 4.164, 17.226], [5.311, 9.403, 17.106], [0.312, 7.716, 21.152], [4.448, 2.462, 21.434], [7.035, 7.707, 22.538], [5.884, 2.319, 16.092], [7.035, 5.97, 19.162], [1.784, 0.716, 22.542], [8.333, 5.951, 22.908], [9.699, 2.46, 21.436], [6.908, 4.688, 17.037], [5.887, 2.459, 22.962], [3.08, 9.468, 22.912], [4.259, 4.5, 17.189], [6.857, 2.547, 18.911], [8.082, 4.215, 18.746], [7.358, 0.904, 15.605], [0.176, 2.479, 16.801], [4.24, 9.434, 19.313], [4.138, 7.741, 17.232], [8.264, 0.912, 18.868], [3.035, 4.214, 20.949], [3.085, 5.966, 22.903], [3.082, 2.469, 22.911], [9.701, 5.96, 21.436], [1.156, 1.065, 17.805], [9.125, 9.488, 19.112], [1.293, 3.531, 13.367], [9.697, 9.463, 21.439], [7.033, 0.706, 22.539], [4.029, 4.715, 14.037], [5.891, 5.96, 22.959], [4.452, 5.963, 21.43], [9.591, 5.877, 19.283], [0.313, 4.211, 21.151], [4.3, 6.017, 19.32], [3.991, 2.415, 19.167], [1.789, 4.214, 22.537], [4.447, 9.463, 21.438], [5.886, 9.459, 22.966], [3.034, 0.72, 20.956], [8.914, 1.253, 16.928], [1.514, 7.411, 14.373], [6.168, 9.828, 15.369], [8.88, 10.167, 14.456], [0.845, 4.341, 15.743], [5.625, 6.637, 13.15], [2.992, 3.801, 12.877], [0.363, 3.186, 10.91], [8.926, 6.688, 11.722], [4.052, 0.566, 17.295], [6.624, 0.324, 17.788], [7.668, 1.994, 14.016], [0.262, 9.244, 16.941], [2.836, 7.333, 12.938], [8.116, 6.04, 15.391], [6.833, 4.464, 13.88], [7.849, 9.116, 13.236], [5.388, 1.951, 17.872]]}, "structure_after_r2SCAN": {"cell_angstrom": [10.5, 10.5, 28.0], "elements": "O O Si O O Si O O O O Si Si O Si O O Si Si Si O Si O O O Si Si O O O O Si Si O O O O Si O O O O O Si O Si Si O Si O O O O Si O O O O O O O O Si O Si Si Si O O Si O O O O O Hf O O O O O O Hf Hf Hf Hf O Hf Hf O O O O O O O Hf O Hf O O O O O O Hf O Hf Hf O O Hf O Hf O O O O O Hf Hf Hf O O Hf O O O Hf O O O Hf Hf O O Hf O O O O Hf Hf O O O Ga O O O Ca Ga O Ca O O O Ca O Ca O Ga Ga", "tags": "100111001101111001110010100101000110100000010100001100010110011111110101211221212111122111112222212112211222112221221111111122221112212212112222111111111111111111", "positions_angstrom": [[10.543, 5.766, 10.597], [4.109, 6.675, 7.161], [1.584, 4.051, 7.684], [7.952, 7.328, 13.533], [7.024, 6.062, 11.006], [1.127, 4.65, 10.532], [2.352, 7.379, 5.408], [8.678, 5.124, 7.301], [4.092, 1.894, 9.812], [8.791, 3.312, 9.358], [1.629, 8.667, 6.128], [9.524, 2.667, 10.644], [2.171, 9.093, 18.538], [1.719, 8.844, 9.347], [6.433, 9.415, 12.17], [1.655, 8.47, 7.754], [7.398, 9.168, 8.217], [3.064, 6.699, 11.361], [6.388, 10.209, 10.763], [4.306, 2.392, 12.353], [3.836, 0.393, 5.986], [2.869, 3.189, 7.216], [9.651, 3.954, 14.192], [0.127, 3.354, 7.52], [0.718, 4.437, 14.148], [7.943, 5.652, 5.937], [7.91, 9.407, 5.117], [0.302, 9.243, 10.044], [6.96, 10.434, 7.297], [2.371, 7.623, 10.228], [5.672, 6.67, 7.581], [6.789, 10.482, 5.676], [5.194, 10.15, 5.436], [2.534, 10.218, 9.52], [2.44, 5.141, 11.502], [5.534, 3.272, 6.342], [8.37, 3.332, 13.38], [0.074, 8.82, 5.64], [6.182, 8.06, 8.276], [6.534, 6.389, 6.249], [7.602, 4.289, 5.065], [2.514, 9.981, 5.734], [3.943, 3.288, 5.987], [5.037, 9.961, 9.88], [9.007, 8.393, 5.843], [0.35, -0.074, 14.063], [3.984, 0.674, 7.591], [2.973, 6.073, 6.155], [8.116, 2.613, 6.968], [3.692, 1.853, 5.232], [0.597, 0.165, 12.474], [1.959, 4.449, 9.182], [9.042, 3.619, 7.816], [3.614, 4.779, 5.332], [7.008, 1.477, 5.032], [4.578, 6.342, 10.874], [8.846, 6.849, 5.29], [0.565, 6.037, 13.869], [9.529, 1.052, 10.594], [8.65, 8.45, 7.441], [5.913, 5.393, 8.549], [3.932, 0.427, 9.177], [9.11, 9.176, 11.889], [10.152, 10.187, 11.217], [5.124, 2.371, 10.969], [5.829, 5.408, 10.204], [8.652, 3.321, 11.825], [5.583, 3.875, 10.627], [7.038, 2.917, 5.802], [7.586, 9.684, 9.734], [1.665, 5.462, 6.906], [6.392, 1.333, 11.015], [1.149, 5.832, 22.769], [1.834, 3.559, 17.934], [3.505, 4.197, 18.627], [8.789, 7.573, 20.761], [6.069, 0.578, 20.956], [9.838, 7.059, 16.926], [8.834, 2.322, 22.715], [2.282, 5.932, 18.652], [1.144, 2.332, 22.774], [6.088, 6.072, 17.504], [3.419, 7.594, 18.65], [0.85, 5.564, 17.261], [5.73, 4.174, 15.23], [1.142, 9.335, 22.776], [7.541, 4.073, 22.342], [8.815, 7.417, 18.626], [1.159, 9.085, 14.556], [0.756, 1.178, 15.005], [6.137, 6.145, 15.425], [7.164, 7.918, 17.547], [8.789, 4.071, 20.757], [8.833, 9.318, 22.721], [6.068, 4.078, 20.952], [2.291, 7.583, 22.347], [0.819, 0.58, 20.958], [3.228, 0.344, 18.63], [3.539, 7.589, 20.76], [9.908, 2.339, 19.118], [1.889, 7.012, 16.178], [8.789, 0.57, 20.762], [6.068, 7.581, 20.954], [9.856, 4.054, 17.09], [5.76, 9.26, 16.881], [0.816, 7.583, 20.96], [4.953, 2.328, 21.242], [7.54, 7.573, 22.345], [6.281, 2.226, 15.923], [7.506, 5.856, 19.0], [2.289, 0.583, 22.35], [8.838, 5.817, 22.716], [10.204, 2.327, 21.244], [7.325, 4.554, 16.888], [6.392, 2.326, 22.769], [3.585, 9.334, 22.72], [4.669, 4.404, 17.023], [7.307, 2.406, 18.744], [8.517, 4.091, 18.568], [7.801, 0.816, 15.493], [0.617, 2.367, 16.7], [4.738, 9.289, 19.112], [4.591, 7.624, 17.029], [8.702, 0.788, 18.697], [3.54, 4.081, 20.756], [3.59, 5.833, 22.711], [3.587, 2.336, 22.718], [10.206, 5.827, 21.243], [1.627, 0.921, 17.644], [9.591, 9.363, 18.906], [1.573, 3.47, 13.23], [10.202, 9.33, 21.247], [7.538, 0.573, 22.347], [4.363, 4.72, 13.905], [6.396, 5.826, 22.766], [4.957, 5.83, 21.238], [10.072, 5.77, 19.108], [0.818, 4.078, 20.958], [4.777, 5.902, 19.143], [4.47, 2.278, 18.981], [2.294, 4.08, 22.345], [4.952, 9.33, 21.245], [6.391, 9.326, 22.773], [3.539, 0.587, 20.763], [9.34, 1.185, 16.794], [1.819, 7.341, 14.336], [6.667, 9.678, 15.126], [9.235, 10.06, 14.458], [1.304, 4.21, 15.647], [5.847, 6.622, 13.05], [3.277, 3.788, 12.808], [0.554, 3.15, 10.804], [8.965, 6.946, 11.397], [4.504, 0.409, 17.087], [7.067, 0.191, 17.582], [8.06, 1.852, 13.875], [0.692, 9.169, 16.849], [3.055, 7.3, 12.88], [8.531, 5.982, 15.162], [7.194, 4.346, 13.802], [7.902, 9.122, 13.324], [5.83, 1.83, 17.686]]}, "run_times": ["melt and quench of 2 cells with the learned potential PET-MAD, 64 runs (162 atoms): 1,924 to 5,153 s each on 4 vCPUs (AMD EPYC, Intel Xeon).", "r²SCAN relaxation, 127 runs (162 atoms): 104 to 951 s each on 16 vCPUs (AMD EPYC, Intel Xeon).", "HSE06 single point, 4 runs (162 atoms): 453 to 1,264 s each on 16 vCPUs (AMD EPYC, Intel Xeon)."]}